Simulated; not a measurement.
{"formula": "HfTi5N5", "space_group": "C2/m", "property": "vacancy", "of": {"defect": "N vacancy", "site": ["N", "2b", 0, 0.5, 0], "charge": 0}, "method": {"name": "r²SCAN supercell, relaxed in a fixed cell", "program": "dft", "known_error": "In 25 pure metals the vacancy's energy was 0.3 eV from the measured one on average and up to 1.1 eV off; no alloy or metallic compound was checked, and of magnetic compounds only two oxides, whose O vacancies were 0.3 and 0.9 eV too high."}, "notes": ["It is in a supercell of 88 atoms that repeats every 9.6 Å.", "In the compound the chemical potential of N is at most its element's, and wherever it is lower, the vacancy costs less by as much.", "An element's sites are numbered in the order in which the structure lists them.", "The values leave out spin–orbit coupling."], "structure": {"cell": {"a": 9.59, "b": 4.314, "c": 6.043, "beta": 108.58}, "sites": [["Hf", "2a", 0, 0, 0], ["Ti", "2c", 0, 0, 0.5], ["Ti", "4i", 0.3232, 0, 0.6661], ["Ti", "4i", 0.3276, 0, 0.1605], ["N", "2b", 0, 0.5, 0], ["N", "4i", 0.1683, 0, 0.8297], ["N", "4i", 0.1685, 0, 0.3399]], "relaxed_in": "r²SCAN", "starting_structure": "a calculated one from the Alexandria database"}, "values": {"formation_energy_with_its_atom_put_in_its_element_eV": 3.28, "the_same_with_no_atom_moved_eV": 3.54, "element_as": "N₂ molecules", "change_of_net_moment_muB": 0.3}, "ground_state": {"method": "r²SCAN", "program": "dft", "energy_above_hull_meV_per_atom": 36, "magnetic_order": "none"}, "notes_on_the_results": {"notes": ["Of the sites that DFT relaxed, the cheapest is N1.", "Relaxing moves the nearest atoms: 2 Hf by 0.04 Å inwards; 4 Ti by 0.08 Å outwards.", "A learned potential (PET-OMat) gave DFT its first guesses, and found no other low minimum by pushing the atoms around this vacancy. Also relaxed: N3, 0.40 eV higher (its largest move is Ti's 0.10 Å); N2, 0.73 eV higher (its largest move is Ti's 0.15 Å). That comparison is only on the relaxation's coarser k-points."]}, "run_times": {"this_property": ["The learned potential PET-OMat, relaxations of a supercell with a vacancy (87 atoms, 3 defect positions): 60 s on 16 vCPUs (AMD EPYC).", "r²SCAN relaxation in a fixed cell, 4 runs (3×3×3 k-mesh): from 35 s (88 atoms, 4 steps) to 1.7 min (87 atoms, spin-polarised, 2 steps) on 16 vCPUs, summing to 4.7 min.", "r²SCAN relaxation in a fixed cell, 2 runs (87 atoms, 3×3×3 k-mesh): 6 s (4 steps) and 9 s (spin-polarised, 2 steps) on one H100 GPU.", "r²SCAN single point, 11 runs: from 24 s (11 atoms, 216 k-points) to 21 min (87 atoms, 3×3×3 k-mesh, spin-polarised) on 4 vCPUs, summing to 1.7 h.", "r²SCAN single point (87 atoms, 160 k-points, spin-polarised): 7.4 min on 16 vCPUs (Intel Xeon).", "Together these used 10 vCPU-hours and 15 s of an H100.", "Its runs, timed or not, include those on the perfect crystal, but not any shared ones behind its element's energy."]}}